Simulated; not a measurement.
{"formula": "NiPd2Se6", "space_group": "C2/m", "property": "one free layer's structure and bands, and the energy to peel it off the crystal", "method": {"name": "r²SCAN+rVV10, with HSE06 for the gap that is marked so", "program": "dft", "known_error": "In our tests its exfoliation energies lay within the wide scatter of measurements for three crystals and 35% under the one measurement for a fourth, the gaps of 11 monolayers were on average a fifth narrower than tunnelling spectra give on a substrate (which itself narrows them), and the ionisation energies of three dichalcogenides were within 0.15 eV of the usual values on a substrate, so that with the narrow gaps their affinities came out 0.4 to 0.6 eV too large, while wide-gap BN's ionisation energy was 1.5 eV too small. Those tests were all without HSE06."}, "notes": ["Here k is in the reciprocal vectors of the layer's cell.", "The layer's values leave out spin–orbit coupling.", "The shortest contact between the crystal's layers is Se–Se.", "The layer was relaxed with about 14 Å of vacuum between its images, keeping its symmetry, and wasn't tested for distortions or unstable vibrations. Its cell is converged to about 0.3% by its stress, with any steps made between relaxations in fixed cells.", "The space group and the ground state are the bulk crystal's, as are the sizes of the errors in the later notes, though their warnings about the method hold for the layer too."], "caution": "Some of these results are doubtful; see the notes after them.", "structure": {"free_layer": {"layer_group_in_its_standard_setting": "c2/m11", "cell": {"a": 3.594, "b": 9.557, "gamma": 100.84}, "columns": ["element", "x", "y", "height_Å"], "atoms": [["Ni", 0.0, 0.0, 0.0], ["Pd", 0.6649, 0.3298, -0.003], ["Pd", 0.3351, 0.6702, 0.003], ["Se", 0.7775, 0.5551, -1.353], ["Se", 0.1055, 0.2109, -1.315], ["Se", 0.4493, 0.8985, -1.261], ["Se", 0.5507, 0.1014, 1.261], ["Se", 0.8945, 0.7891, 1.315], ["Se", 0.2225, 0.4449, 1.353]], "relaxed_in": "r²SCAN+rVV10"}, "bulk_crystal": {"cell": {"a": 11.263, "b": 3.611, "c": 11.816, "beta": 128.24}, "sites": [["Ni", "2a", 0, 0, 0], ["Pd", "4i", 0.3345, 0, 0.6704], ["Se", "4i", 0.0886, 0, 0.4192], ["Se", "4i", 0.2364, 0, 0.2355], ["Se", "4i", 0.4255, 0, 0.077]], "relaxed_in": "r²SCAN+rVV10", "starting_structure": "a calculated one from the Alexandria database"}}, "values": {"exfoliation_energy_meV_per_Å2": 22.2, "exfoliation_energy_meV_per_atom": 84, "exfoliation_energy_from_a_better_stacking_meV_per_Å2": 29.3, "layer_band_gap_eV": 0.52, "layer_gap_is_direct": null, "layer_least_direct_gap_eV": 0.62, "layer_least_direct_gap_at": "a point near k = (0, 0.27)", "layer_band_gap_hse06_eV": 0.81, "layer_ionisation_energy_eV": 5.5, "layer_electron_affinity_eV": 4.98, "layer_magnetic_order": "none", "layer_thickness_between_outermost_nuclei_Å": 2.71, "layer_strain_when_freed_percent": -0.5, "layer_spacing_in_the_crystal_Å": 5.54, "shortest_contact_between_layers_Å": 3.51}, "ground_state": {"method": "r²SCAN+rVV10", "program": "dft", "energy_above_hull_meV_per_atom": 41, "magnetic_order": "none"}, "notes_on_the_results": {"notes": ["By an estimate from runs of rigid layers, the crystal would gain 7.1 meV/Å² by sliding its layers to another stacking.", "The layer's gap comes out indirect, with its valence top at Γ and its conduction bottom at a point near k = (0, 0.32), but by under 0.1 eV, too little for the method to settle.", "In HSE06, by the DFT code, at the same positions and without spin–orbit coupling, the layer's gap is 0.81 eV, indirect by 0.14 eV. The crystal's gap in HSE06 is zero."]}, "run_times": {"this_property": ["r²SCAN+rVV10 single point, 12 runs (9 atoms): from 14 s (90 k-points, cell with vacuum) to 54 s (1,080 k-points) on 16 vCPUs (AMD EPYC), summing to 7.6 min.", "r²SCAN+rVV10 single point (9 atoms, 36 k-points, cell with vacuum): 18 s on 4 vCPUs (AMD EPYC).", "r²SCAN+rVV10 relaxation in a fixed cell, 4 runs (9 atoms, 90 k-points, cell with vacuum): from 12 s to 22 s (both of those: 5 steps) on 16 vCPUs (AMD EPYC), summing to 67 s.", "r²SCAN+rVV10 single point with band energies, 3 runs (9 atoms, 36 k-points, cell with vacuum): from 14 s (bands at 57 k-points) to 26 s (bands at 99 k-points) on 16 vCPUs (AMD EPYC), summing to 57 s.", "r²SCAN+rVV10 single point with band energies (9 atoms, 36 k-points, bands at 6 k-points, cell with vacuum): 22 s on 4 vCPUs (AMD EPYC).", "HSE06 single point with band energies (9 atoms, 20 k-points, bands at 6 k-points): 31 s on 32 vCPUs (AMD EPYC).", "HSE06 single point with band energies (9 atoms, 108 k-points, bands at 5 k-points): 42 s on 16 vCPUs (AMD EPYC).", "HSE06 single point (9 atoms, 20 k-points): 23 s on 32 vCPUs (AMD EPYC).", "HSE06 single point (9 atoms, 108 k-points): 28 s on 16 vCPUs (AMD EPYC).", "Together these used 3.4 vCPU-hours."]}}